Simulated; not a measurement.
{"formula": "BiGaZrO5", "space_group": "C2/c", "property": "Seebeck coefficient against doping and temperature", "of": {"carriers": "holes"}, "method": {"name": "Boltzmann equation at a constant relaxation time, on r²SCAN's bands with spin–orbit coupling", "program": "The DFT code and BoltzTraP2 26.3.1", "known_error": "In our only tests with gaps over 1 eV in r²SCAN, on three oxides and TiCoSb, whose gaps reach 2.2 eV, it fell short of all 14 measured coefficients, typically by a third."}, "notes": ["BoltzTraP2 interpolated the bands from 297 k-points that symmetry leaves distinct, and misses further points near the edges by about 1 meV.", "Each mass is that of one parabolic band with as many holes and the same conductivity or Seebeck coefficient.", "The values without an axis are for grains of all orientations side by side. In so low a symmetry the axes are the conductivity's principal ones, which are found anew at each doping and temperature.", "While one sign of carrier conducts, the coefficient depends on how the relaxation time changes with energy, and not on its length. The second set of values has scattering in proportion to the density of states, which in doped crystals missed measurements by more, nearly always falling short, and sometimes had the wrong sign.", "Doping only moves the Fermi level in the static crystal's bands, which is crude at 10²¹ per cm³. Phonon drag and polarons are left out, and whether the crystal can be so doped or so heated isn't calculated.", "The remaining notes are on the crystal's structure and ground state.", "With spin–orbit coupling a gap in r²SCAN is usually too narrow, so it needn't be nearer the real one than the gap without."], "caution": "Some of these results are doubtful; see the notes after them.", "values": {"net_doping_per_cm3": [1e+18, 1e+19, 1e+20, 1e+21], "seebeck_coefficient_microvolt_per_K": {"300 K": [517, 321, 145, 74], "600 K": [633, 436, 249, 116], "900 K": [705, 507, 314, 144]}, "seebeck_coefficient_with_scattering_by_density_of_states_microvolt_per_K": {"300 K": [460, 266, 96, -15], "600 K": [551, 354, 165, 17], "900 K": [612, 414, 220, 52]}, "seebeck_coefficient_by_axis_microvolt_per_K": {"best conducting": {"300 K": [521, 326, 150, 86], "600 K": [648, 450, 264, 131], "900 K": [722, 524, 331, 158]}, "second": {"300 K": [514, 318, 140, 57], "600 K": [617, 420, 231, 93], "900 K": [682, 484, 290, 119]}, "third": {"300 K": [511, 315, 136, 48], "600 K": [609, 412, 222, 88], "900 K": [679, 481, 288, 127]}}, "conductivity_over_relaxation_time_1e18_per_ohm_m_s": {"300 K": [0.028, 0.27, 2.6, 21], "600 K": [0.024, 0.24, 2.3, 19], "900 K": [0.02, 0.2, 1.9, 16]}, "conductivity_over_relaxation_time_by_axis_1e18_per_ohm_m_s": {"best conducting": {"300 K": [0.041, 0.41, 4.0, 38], "600 K": [0.039, 0.39, 3.8, 35], "900 K": [0.034, 0.34, 3.4, 30]}, "second": {"300 K": [0.033, 0.33, 3.1, 21], "600 K": [0.028, 0.28, 2.6, 18], "900 K": [0.02, 0.2, 2.0, 14]}, "third": {"300 K": [0.0081, 0.08, 0.75, 4.2], "600 K": [0.0064, 0.063, 0.59, 3.7], "900 K": [0.0046, 0.045, 0.43, 3.0]}}, "fermi_level_below_the_valence_band_top_eV": {"300 K": [-0.09, -0.03, 0.05, 0.22], "600 K": [-0.24, -0.12, 0.01, 0.19], "900 K": [-0.43, -0.25, -0.07, 0.15]}, "conductivity_mass_in_electron_masses": {"300 K": [1.0, 1.0, 1.1, 1.3], "600 K": [1.2, 1.2, 1.2, 1.5], "900 K": [1.4, 1.4, 1.5, 1.8]}, "seebeck_mass_in_electron_masses": {"300 K": [1.2, 1.2, 1.3, 2.6], "600 K": [1.5, 1.5, 1.6, 2.2], "900 K": [1.7, 1.7, 1.8, 1.9]}, "highest_power_factor_over_relaxation_time_1e10_W_per_m_K2_s": {"300 K": 12, "600 K": 26, "900 K": 33}, "doping_at_that_power_factor_per_cm3": {"300 K": 1e+21, "600 K": 1e+21, "900 K": 8e+20}, "seebeck_coefficient_at_that_power_factor_microvolt_per_K": {"300 K": 74, "600 K": 116, "900 K": 160}, "with_a_coefficient_of_at_least_100_microvolt_per_K": {"highest_power_factor_over_relaxation_time_1e10_W_per_m_K2_s": {"300 K": 5.7}, "doping_at_that_power_factor_per_cm3": {"300 K": 2e+20}, "seebeck_coefficient_at_that_power_factor_microvolt_per_K": {"300 K": 100}}, "gap_of_these_bands_eV": 2.07}, "structure": {"cell": {"a": 6.82, "b": 9.336, "c": 7.478, "beta": 112.98}, "sites": [["Bi", "4e", 0, 0.3283, 0.25], ["Ga", "4e", 0, 0.6777, 0.25], ["Zr", "4a", 0, 0, 0], ["O", "4e", 0, 0.0904, 0.25], ["O", "8f", 0.1177, 0.2073, 0.6164], ["O", "8f", 0.1832, 0.4445, 0.9289]], "relaxed_in": "r²SCAN", "starting_structure": "a calculated one from the Alexandria database"}, "ground_state": {"method": "r²SCAN", "program": "dft", "energy_above_hull_meV_per_atom": 95, "magnetic_order": "none"}, "notes_on_the_results": {"notes": ["The bands have a gap of 2.07 eV, against a gap of 2.42 eV without spin–orbit coupling.", "Within 0.3 eV of their top, the valence bands have maxima at Γ (one valley), at the zone-boundary point k = (0, 1, 0) (one valley, 0.23 eV lower) and at the zone-boundary point k = (0.5, 0.5, 0) (2 valleys, 0.24 eV lower). Here k is in the reciprocal axes of the conventional cell. Valleys with a barrier of under 15 meV between them count as one.", "The highest power factor is sought among the dopings of 10¹⁷ to 10²¹ per cm³ that give the coefficient the carriers' own sign, and leave the Fermi level within 0.5 eV of the gap. At 300 and 600 K it is still rising at one of those limits. At 300 K its coefficient is under 100 μV/K in size, so the carriers' own conduction of heat would leave a poor thermoelectric.", "The remaining notes are on the crystal's structure and ground state.", "Without spin–orbit coupling, a wide gap in r²SCAN of an oxide of Bi is typically within about 10% of the measured edge of absorption."]}, "run_times": {"this_property": ["r²SCAN+SOC single point with band energies, 3 runs (16 atoms, 45 k-points): from 35 s (bands at 54 k-points) to 71 s (bands at 219 k-points) on 16 vCPUs (Intel Xeon), summing to 2.4 min.", "BoltzTraP2, band interpolation and Boltzmann transport (16 atoms, 9 bands, 297 irreducible k-points): 8 s on 4 vCPUs (Intel Xeon).", "BoltzTraP2, band interpolation and search for valleys (16 atoms, 9 bands, 297 irreducible k-points): 5 s on 4 vCPUs (Intel Xeon).", "Together these used 40 vCPU-minutes."]}}